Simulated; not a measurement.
{"case": "Cu as an interstitial at the interface of Ge on Si(111)", "method": "The results below are calculated by density functional theory, and not measured. Each follows the name of its functional. The learned potential PET-MAD relaxed 131 starting structures. From its lowest, the roomiest holes, forms found in other regions and displacements of the best, r²SCAN in our DFT code (PAW, 500 eV, Gaussian smearing of 0.1 eV) relaxed 48 to 0.02 eV/Å on a shifted 3×3 k-mesh, and gave the listed sites' values on 9×9. The cell keeps the clean superlattice's size. HSE06, also in our DFT code, ran on the whole cell at r²SCAN's structures. Its value is its difference from r²SCAN on 3×3, added to r²SCAN's. Taking that on 2×2 instead moves the energies and shifts that are given by up to 0.05 eV. Band edges are the bulk crystal's in the same functional, placed in the cell by the potential at its atoms. A site has spin only where a moment is given. Nothing has spin–orbit coupling.", "check_against_measurements": "Eight partition energies, of B, P and As between Si or Ge and SiGe and of Be and Zn at junctions on GaAs and InP, were compared with values worked out from measured concentrations, after scaling to the measured alloy where that differed. r²SCAN had the preferred side right in all eight and missed them by 0.05 eV (root mean square), and HSE06 by 0.07 eV, against 0.12 eV for guessing no preference. Arsenic was tested only against Ge, and the values on Si are means over two ordered alloys, of which that with 25% Ge gave P no preference. No measurement tested the segregation energies to the interface itself, the shifts, the offsets, any interstitial, any other dopant or host, or any other sort of junction.", "numerical_checks": "In 13 cases at such junctions, r²SCAN single points in VASP came within 0.02 eV of our DFT code's for one segregation energy each and any shift, and a finer k-mesh moved those by up to 0.02 eV. A longer search found no lower site for that energy. In eight more, with Li, Na, Cu, Br, Tl, Pb, Sc and Cd, r²SCAN in VASP came within 0.03 eV.", "limits": "This is one ordered interface at 0 K, with one dopant atom in each cell. It has no steps, dislocations, vacancies, clusters or second phases, which can dominate a real sample, and nothing tests whether so much of the dopant would dissolve.", "interface": "Calculated figures here are r²SCAN's, unless another method is named. The cell is a coherent (111) superlattice of 28 Å of Si and 30 Å of Ge, in the diamond structure, at r²SCAN's lattice constant of Si (a = 5.444 Å). The Ge is compressed by 4.1% in the plane. The interfaces lie between bilayers. In r²SCAN the clean cell has a gap of only 0.11 eV on a k-mesh through Γ, so a small shift of the bands can move charge between the layers. The atoms and the period were relaxed in r²SCAN from the ideal lattice's sites. No intermixed or stepped interface was tried, and there are no dislocations.", "definitions": "The segregation energy is that of the cell with Cu on the lowest site found at the interface, less that with it on the lowest found in one side's interior, both as an interstitial. It is negative where the dopant prefers the interface, which reaches from about 3.2 Å under the boundary to 3.3 Å over it. The boundary is the height at which Si, below, meets Ge. The energies in sites count from that lowest site at the interface. Every cell is neutral and has one dopant, so in an interior too the dopants form a sheet. Its carriers can pass to the other side, 1 to 2 nm away, so that reference isn't a bulk crystal's at a set Fermi level. The shift is the rise that the dopant gives to the bands of Ge against those of Si, from the electrostatic potential at each side's deep atoms, followed along its slope to the boundary. Only one of the cell's two interfaces is doped. An offset is the edge of Ge less that of Si. Cu was also tried in place of Ge or Si, with DFT only where the potential put that near the lowest. Sites that replace different atoms are compared at the chemical potentials that the crystals Si and Ge set.", "warnings": ["There is no value at a lower density, so how far the results are from a lone dopant's is untested.", "Some of these results are doubtful; see the notes after them."], "dopant_density_in_1e14_per_cm2": 1.95, "segregation_energy_eV": {"from the interior of Si": {"r2SCAN": 0.01, "HSE06": 0.01}, "from the interior of Ge": {"r2SCAN": -0.59, "HSE06": -0.44}}, "band_offset_shift_eV": {"r2SCAN": null, "HSE06": null}, "lowest_site_at_the_interface": {"relaxed_in": "r2SCAN", "place": "the interface", "sort": "as an interstitial", "height_over_the_boundary_A": -3.5, "neighbours": "10 Si at 2.39 to 2.76 Å"}, "partition_energy_eV": {"inside Ge less inside Si": {"r2SCAN": 0.6, "HSE06": 0.45}}, "band_offsets_eV": {"r2SCAN": {"clean": {"valence": 0.84, "conduction": 0.27}}, "HSE06": {"clean": {"valence": 0.95, "conduction": 0.35}}}, "over_all_sorts_of_site_in_r2SCAN": {"lowest_sort": {"at the interface": "in place of Ge", "inside Si": "as an interstitial", "inside Ge": "in place of Ge"}, "segregation_energy_eV": {"from the interior of Si": -0.45, "from the interior of Ge": 0.13}, "band_offset_shift_eV": null}, "sites": [{"relaxed_in": "r2SCAN", "place": "the interior of Si", "sort": "as an interstitial", "height_over_the_boundary_A": -15.4, "neighbours": "10 Si at 2.40 to 2.77 Å", "counts_as_the_interface": false, "energy_eV": {"r2SCAN": -0.01}}, {"relaxed_in": "r2SCAN", "place": "the interior of Si", "sort": "as an interstitial", "height_over_the_boundary_A": -12.2, "neighbours": "10 Si at 2.40 to 2.77 Å", "counts_as_the_interface": false, "energy_eV": {"r2SCAN": -0.01, "HSE06": -0.01}}, {"relaxed_in": "r2SCAN", "place": "the interface", "sort": "as an interstitial", "height_over_the_boundary_A": -3.5, "neighbours": "10 Si at 2.39 to 2.76 Å", "counts_as_the_interface": true, "energy_eV": {"r2SCAN": 0.0, "HSE06": 0.0}, "band_offset_shift_eV": {"r2SCAN": null, "HSE06": null}}, {"relaxed_in": "r2SCAN", "place": "the interface", "sort": "as an interstitial", "height_over_the_boundary_A": -2.8, "neighbours": "10 Si at 2.39 to 2.78 Å", "counts_as_the_interface": true, "energy_eV": {"r2SCAN": 0.03, "HSE06": 0.03}, "band_offset_shift_eV": {"r2SCAN": null, "HSE06": null}}, {"relaxed_in": "r2SCAN", "place": "the interface", "sort": "as an interstitial", "height_over_the_boundary_A": -0.7, "neighbours": "6 Si at 2.35 to 2.61 Å and 3 Ge at 2.74 to 2.92 Å", "counts_as_the_interface": true, "energy_eV": {"r2SCAN": 0.16}, "band_offset_shift_eV": {"r2SCAN": null}}, {"relaxed_in": "r2SCAN", "place": "the first atomic layer of Ge", "sort": "in place of Ge", "height_over_the_boundary_A": 1.1, "neighbours": "1 Si at 2.26 Å and 3 Ge at 2.36 to 2.37 Å", "replaces_atom": 73, "counts_as_the_interface": true, "energy_eV": {"r2SCAN": -0.34}, "band_offset_shift_eV": {"r2SCAN": null}}, {"relaxed_in": "r2SCAN", "place": "the second atomic layer of Ge", "sort": "in place of Ge", "height_over_the_boundary_A": 2.2, "neighbours": "4 Ge at 2.30 to 2.36 Å", "replaces_atom": 77, "counts_as_the_interface": true, "energy_eV": {"r2SCAN": -0.47, "HSE06": -0.23}, "band_offset_shift_eV": {"r2SCAN": null, "HSE06": null}}, {"relaxed_in": "r2SCAN", "place": "the interface", "sort": "as an interstitial", "height_over_the_boundary_A": 3.2, "neighbours": "7 Ge at 2.44 to 2.65 Å", "counts_as_the_interface": true, "energy_eV": {"r2SCAN": 0.56}, "band_offset_shift_eV": {"r2SCAN": null}}, {"relaxed_in": "r2SCAN", "place": "the interior of Ge", "sort": "as an interstitial", "height_over_the_boundary_A": 13.4, "neighbours": "7 Ge at 2.43 to 2.62 Å", "counts_as_the_interface": false, "energy_eV": {"r2SCAN": 0.59, "HSE06": 0.44}}, {"relaxed_in": "r2SCAN", "place": "the interior of Ge", "sort": "in place of Ge", "height_over_the_boundary_A": 14.4, "neighbours": "4 Ge at 2.30 to 2.36 Å", "replaces_atom": 105, "counts_as_the_interface": false, "energy_eV": {"r2SCAN": -0.6}}, {"relaxed_in": "r2SCAN", "place": "the interior of Ge", "sort": "as an interstitial", "height_over_the_boundary_A": 16.5, "neighbours": "7 Ge at 2.43 to 2.63 Å", "counts_as_the_interface": false, "energy_eV": {"r2SCAN": 0.59}}], "change_in_an_electrons_potential_energy": {"about": "In r²SCAN, with the dopant on that lowest site: the median over the other atoms in slices of 4 Å, against the deep atoms of Si.", "height_over_the_boundary_A": [-27, -22, -17, -14, -10, -6, -2, 2, 6, 10, 14, 18, 22, 26, 29], "eV": [0.02, 0.02, 0.02, 0.02, -0.01, -0.19, -0.19, -0.11, -0.08, -0.05, -0.03, -0.01, 0.0, 0.0, 0.01]}, "why_null": ["For r²SCAN's shift, HSE06's shift, the shift over all sorts of site and a shift in sites: the doped cell has a partly filled band or bent bands, so that the shift depends on where it's read."], "structures": {"about": "Cartesian positions in Å, both relaxed in r²SCAN. The doped one has the lowest site at the interface, and began from PET-MAD's relaxed structure. Atoms count from 1.", "cell": [[7.6995, 0.0, 0.0], [-3.8497, 6.668, 0.0], [0.0, 0.0, 58.1917]], "boundary_z": 27.82, "clean": ["Si 0.001 -0.001 0.702", "Si -1.924 3.333 0.703", "Si 3.851 0.000 0.702", "Si 1.926 3.333 0.702", "Si 0.001 2.222 1.483", "Si -1.924 5.556 1.483", "Si 3.851 2.222 1.483", "Si 1.926 5.556 1.483", "Si 0.001 2.222 3.841", "Si -1.924 5.556 3.841", "Si 3.850 2.222 3.841", "Si 1.925 5.556 3.841", "Si 1.926 1.111 4.627", "Si 0.001 4.445 4.627", "Si 5.775 1.111 4.627", "Si 3.850 4.445 4.627", "Si 1.925 1.111 6.984", "Si 0.000 4.445 6.984", "Si 5.774 1.111 6.983", "Si 3.850 4.445 6.983", "Si 0.000 0.000 7.769", "Si -1.925 3.334 7.769", "Si 3.850 0.000 7.769", "Si 1.925 3.334 7.769", "Si -0.001 0.000 10.125", "Si -1.926 3.334 10.125", "Si 3.849 0.000 10.125", "Si 1.924 3.334 10.125", "Si 0.000 2.223 10.910", "Si -1.925 5.557 10.911", "Si 3.849 2.223 10.911", "Si 1.924 5.557 10.911", "Si -0.001 2.223 13.267", "Si -1.926 5.557 13.267", "Si 3.848 2.223 13.267", "Si 1.924 5.557 13.267", "Si 1.924 1.112 14.052", "Si -0.001 4.446 14.052", "Si 5.774 1.112 14.052", "Si 3.849 4.446 14.052", "Si 1.923 1.112 16.409", "Si -0.002 4.446 16.409", "Si 5.773 1.112 16.409", "Si 3.848 4.446 16.409", "Si -0.001 0.001 17.194", "Si -1.926 3.335 17.194", "Si 3.848 0.001 17.194", "Si 1.923 3.335 17.194", "Si -0.002 0.001 19.551", "Si -1.927 3.335 19.551", "Si 3.848 0.001 19.551", "Si 1.923 3.335 19.551", "Si -0.002 2.224 20.336", "Si -1.927 5.558 20.336", "Si 3.848 2.224 20.336", "Si 1.923 5.558 20.336", "Si -0.003 2.224 22.693", "Si -1.928 5.558 22.693", "Si 3.847 2.224 22.693", "Si 1.922 5.558 22.693", "Si 1.922 1.113 23.478", "Si -0.002 4.447 23.478", "Si 5.772 1.113 23.478", "Si 3.847 4.447 23.478", "Si 1.922 1.113 25.837", "Si -0.003 4.447 25.837", "Si 5.772 1.113 25.837", "Si 3.847 4.447 25.837", "Si -0.003 0.001 26.617", "Si -1.927 3.335 26.617", "Si 3.847 0.002 26.617", "Si 1.922 3.335 26.617", "Ge -0.003 0.001 29.015", "Ge -1.927 3.336 29.015", "Ge 3.847 0.002 29.015", "Ge 1.922 3.335 29.015", "Ge -0.002 2.224 29.899", "Ge -1.927 5.558 29.899", "Ge 3.847 2.224 29.899", "Ge 1.922 5.558 29.899", "Ge -0.003 2.223 32.340", "Ge -1.928 5.557 32.340", "Ge 3.847 2.224 32.340", "Ge 1.922 5.558 32.340", "Ge 1.923 1.112 33.221", "Ge -0.002 4.446 33.221", "Ge 5.772 1.112 33.221", "Ge 3.847 4.446 33.221", "Ge 1.923 1.112 35.664", "Ge -0.002 4.446 35.665", "Ge 5.772 1.112 35.664", "Ge 3.847 4.446 35.664", "Ge -0.002 0.001 36.546", "Ge -1.927 3.335 36.546", "Ge 3.848 0.001 36.546", "Ge 1.923 3.334 36.546", "Ge -0.002 0.001 38.989", "Ge -1.926 3.334 38.990", "Ge 3.848 0.000 38.990", "Ge 1.924 3.334 38.990", "Ge -0.001 2.223 39.871", "Ge -1.926 5.557 39.871", "Ge 3.849 2.223 39.871", "Ge 1.924 5.557 39.871", "Ge -0.001 2.222 42.315", "Ge -1.926 5.557 42.315", "Ge 3.849 2.223 42.315", "Ge 1.924 5.556 42.315", "Ge 1.925 1.111 43.196", "Ge -0.001 4.445 43.196", "Ge 5.774 1.111 43.196", "Ge 3.849 4.445 43.196", "Ge 1.925 1.111 45.640", "Ge 0.000 4.445 45.640", "Ge 5.775 1.111 45.640", "Ge 3.850 4.445 45.640", "Ge 0.000 -0.001 46.521", "Ge -1.925 3.333 46.522", "Ge 3.850 -0.001 46.521", "Ge 1.925 3.334 46.522", "Ge 0.001 -0.001 48.965", "Ge -1.924 3.333 48.965", "Ge 3.850 -0.001 48.965", "Ge 1.925 3.333 48.965", "Ge 0.001 2.222 49.847", "Ge -1.924 5.556 49.847", "Ge 3.851 2.221 49.847", "Ge 1.926 5.556 49.847", "Ge 0.001 2.222 52.290", "Ge -1.924 5.556 52.290", "Ge 3.850 2.222 52.290", "Ge 1.926 5.556 52.290", "Ge 1.926 1.110 53.171", "Ge 0.001 4.444 53.171", "Ge 5.776 1.111 53.171", "Ge 3.851 4.444 53.171", "Ge 1.926 1.111 55.612", "Ge 0.001 4.445 55.612", "Ge 5.775 1.111 55.612", "Ge 3.851 4.445 55.612", "Ge 0.001 -0.001 56.497", "Ge -1.924 3.333 56.497", "Ge 3.851 -0.001 56.497", "Ge 1.926 3.333 56.497"], "doped": ["Si 0.007 -0.013 0.669", "Si -1.918 3.321 0.669", "Si 3.857 -0.013 0.669", "Si 1.932 3.321 0.669", "Si 0.007 2.210 1.448", "Si -1.918 5.543 1.448", "Si 3.857 2.209 1.448", "Si 1.932 5.543 1.448", "Si 0.007 2.210 3.806", "Si -1.918 5.544 3.806", "Si 3.856 2.210 3.805", "Si 1.931 5.544 3.806", "Si 1.932 1.099 4.589", "Si 0.007 4.432 4.590", "Si 5.782 1.098 4.589", "Si 3.857 4.432 4.589", "Si 1.931 1.099 6.944", "Si 0.006 4.433 6.945", "Si 5.781 1.099 6.945", "Si 3.856 4.433 6.944", "Si 0.007 -0.013 7.727", "Si -1.918 3.321 7.729", "Si 3.856 -0.012 7.729", "Si 1.932 3.321 7.728", "Si 0.006 -0.012 10.082", "Si -1.919 3.322 10.084", "Si 3.856 -0.012 10.084", "Si 1.931 3.322 10.084", "Si 0.007 2.210 10.866", "Si -1.919 5.545 10.866", "Si 3.856 2.211 10.869", "Si 1.932 5.545 10.866", "Si 0.007 2.210 13.221", "Si -1.919 5.545 13.221", "Si 3.856 2.211 13.225", "Si 1.933 5.545 13.221", "Si 1.931 1.099 14.007", "Si 0.008 4.433 13.999", "Si 5.782 1.099 14.007", "Si 3.857 4.434 14.007", "Si 1.931 1.099 16.364", "Si 0.007 4.434 16.352", "Si 5.782 1.099 16.363", "Si 3.857 4.435 16.364", "Si 0.007 -0.012 17.149", "Si -1.914 3.324 17.140", "Si 3.857 -0.015 17.140", "Si 1.930 3.323 17.142", "Si 0.006 -0.011 19.506", "Si -1.910 3.327 19.496", "Si 3.857 -0.020 19.496", "Si 1.926 3.326 19.496", "Si 0.009 2.212 20.289", "Si -1.918 5.545 20.289", "Si 3.859 2.210 20.235", "Si 1.932 5.544 20.288", "Si 0.015 2.222 22.646", "Si -1.904 5.537 22.645", "Si 3.868 2.205 22.581", "Si 1.927 5.534 22.646", "Si 1.976 1.119 23.426", "Si 0.011 4.432 23.450", "Si 5.762 1.111 23.433", "Si 3.862 4.388 23.426", "Si 1.944 1.104 25.812", "Si 0.007 4.434 25.808", "Si 5.775 1.104 25.817", "Si 3.858 4.422 25.812", "Si 0.010 -0.013 26.652", "Si -1.913 3.323 26.597", "Si 3.860 -0.015 26.598", "Si 1.929 3.323 26.594", "Ge 0.013 -0.018 29.060", "Ge -1.912 3.319 28.994", "Ge 3.862 -0.014 28.995", "Ge 1.935 3.318 28.992", "Ge 0.012 2.220 29.898", "Ge -1.898 5.533 29.898", "Ge 3.861 2.209 29.878", "Ge 1.924 5.532 29.897", "Ge 0.010 2.212 32.336", "Ge -1.911 5.541 32.337", "Ge 3.859 2.210 32.321", "Ge 1.932 5.541 32.335", "Ge 1.937 1.099 33.208", "Ge 0.011 4.431 33.224", "Ge 5.782 1.099 33.207", "Ge 3.860 4.430 33.208", "Ge 1.936 1.098 35.651", "Ge 0.010 4.431 35.663", "Ge 5.783 1.098 35.650", "Ge 3.859 4.430 35.651", "Ge 0.010 -0.014 36.529", "Ge -1.916 3.319 36.534", "Ge 3.860 -0.013 36.535", "Ge 1.937 3.319 36.536", "Ge 0.009 -0.014 38.972", "Ge -1.917 3.319 38.977", "Ge 3.859 -0.013 38.977", "Ge 1.936 3.319 38.977", "Ge 0.010 2.208 39.854", "Ge -1.915 5.542 39.854", "Ge 3.860 2.208 39.859", "Ge 1.935 5.542 39.854", "Ge 0.009 2.208 42.297", "Ge -1.916 5.543 42.297", "Ge 3.859 2.208 42.301", "Ge 1.934 5.543 42.297", "Ge 1.934 1.096 43.178", "Ge 0.010 4.431 43.176", "Ge 5.785 1.097 43.178", "Ge 3.859 4.431 43.178", "Ge 1.933 1.097 45.620", "Ge 0.009 4.431 45.619", "Ge 5.784 1.097 45.620", "Ge 3.859 4.432 45.620", "Ge 0.009 -0.014 46.500", "Ge -1.916 3.320 46.499", "Ge 3.859 -0.015 46.499", "Ge 1.934 3.320 46.499", "Ge 0.008 -0.014 48.942", "Ge -1.916 3.320 48.941", "Ge 3.858 -0.014 48.941", "Ge 1.933 3.320 48.941", "Ge 0.009 2.209 49.821", "Ge -1.916 5.542 49.821", "Ge 3.859 2.208 49.821", "Ge 1.934 5.542 49.821", "Ge 0.008 2.209 52.263", "Ge -1.917 5.543 52.263", "Ge 3.858 2.209 52.263", "Ge 1.933 5.543 52.263", "Ge 1.933 1.097 53.142", "Ge 0.008 4.431 53.142", "Ge 5.783 1.097 53.142", "Ge 3.858 4.431 53.142", "Ge 1.932 1.098 55.582", "Ge 0.007 4.432 55.582", "Ge 5.782 1.098 55.582", "Ge 3.857 4.432 55.582", "Ge 0.007 -0.014 56.465", "Ge -1.917 3.320 56.465", "Ge 3.857 -0.014 56.465", "Ge 1.932 3.320 56.465", "Cu 0.037 -0.026 24.232"]}, "notes_on_the_results": {"warnings": ["At the interface r²SCAN puts Cu 0.47 eV lower in place of Ge, so the main values aren't those of its lowest site.", "Inside Ge, r²SCAN puts Cu 1.18 eV lower in place of Ge, so the main value from there isn't counted from its lowest site.", "In r²SCAN Cu lies lower inside Ge than on any site that was found at the interface."]}, "run_times": ["r²SCAN relaxation in our DFT code, 49 runs (144 to 145 atoms): 101 to 634 s each on 16 vCPUs (AMD EPYC, Intel Xeon).", "search of the dopant's sites with the learned potential PET-MAD (144 atoms): 255 s on 16 vCPUs (Intel Xeon).", "r²SCAN single point in our DFT code, 24 runs (2 to 145 atoms): 4 to 767 s each on 16 vCPUs (AMD EPYC, Intel Xeon).", "r²SCAN single point in our DFT code, 12 runs (144 to 145 atoms): 250 to 392 s each on 32 vCPUs (AMD EPYC).", "HSE06 single point in our DFT code (144 atoms): 297 s on 60 vCPUs (Intel Xeon).", "HSE06 single point in our DFT code, 5 runs (144 to 145 atoms): 179 to 315 s each on 32 vCPUs (AMD EPYC).", "HSE06 single point in our DFT code, 7 runs (2 to 145 atoms): 5 to 294 s each on 16 vCPUs (AMD EPYC, Intel Xeon).", "r²SCAN band edges of a bulk crystal in our DFT code, 4 runs (2 atoms): 3 to 5 s each on 16 vCPUs (AMD EPYC).", "HSE06 band edges of a bulk crystal in our DFT code, 2 runs (2 atoms): 6 to 8 s each on 16 vCPUs (AMD EPYC)."]}